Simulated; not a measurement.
{"formula": "CuZn", "space_group": "Pm-3m", "property": "relaxed structure and ground state", "method": {"name": "OFR2", "program": "VASP 6.6.1", "in_general": "The crystal is relaxed with density functional theory in VASP, a plane-wave PAW code, using OFR2, a meta-GGA functional that takes the density's Laplacian in place of the orbitals' kinetic energy, with spin. DFT starts from a learned potential's guess (PET-MAD or PET-OMat) where that lies near the starting structure, and from the starting structure too where the guess goes far. A few collinear magnetic orders are tried wherever a moment survives, and the relaxation keeps the starting symmetry unless such an order lowers it. All this is at 0 K, for perfectly ordered crystals, without zero-point energy, spin–orbit coupling, a Hubbard U or long-range dispersion forces. VASP gives the energies, forces and stresses, and our own optimiser moves the atoms and the cell, with the stress corrected for the finite cutoff. In our tests 14 of 17 magnets with up to four atoms gave a result, for 4 to 38 core-hours each, and most larger ones hadn't after three hours on 16 CPUs. Its stress missed its energy's slope by enough to move the volumes of elemental H, Mn and Fe by 4 to 5%, and its forces on Zr were noisy by up to 0.08 eV/Å. Two elements that it doesn't take here converged in it to energies that seem too low by over 0.1 eV per atom, and a compound could do the same.", "caveats": ["In our tests this functional took one or more elements, which it isn't run on, to energies that seem too low by over 0.1 eV per atom. A compound could do the same."]}, "structure": {"cell": {"a": 2.903}, "sites": [["Cu", "1a", 0, 0, 0], ["Zn", "1b", 0.5, 0.5, 0.5]], "relaxed_in": "OFR2", "starting_structure": "a measured one from the Crystallography Open Database", "before_relaxation": {"space_group": "Pm-3m", "cell": {"a": 2.945}, "sites": [["Cu", "1a", 0, 0, 0], ["Zn", "1b", 0.5, 0.5, 0.5]]}}, "values": {"volume_Å3_per_atom": 12.23, "density_g_per_cm3": 8.75, "formation_energy_eV_per_atom": -0.098, "band_gap_eV": 0.0, "magnetic_order": "none"}, "measured": ["Measured at an unlisted temperature: a = 2.945 Å (Wyckoff, Crystal Structures, volume 1, 1963; COD 9008814). The relaxed volume is 4.2% smaller."], "notes_on_the_results": {"notes": ["Relaxed CuZn: space group Pm-3m, 2 atoms in the primitive cell, 12.23 Å³ per atom, 8.75 g/cm³", "Neighbours: Cu has 8 Zn at 2.51 Å and 6 Cu at 2.90 Å. Zn has 8 Cu at 2.51 Å and 6 Zn at 2.90 Å.", "Formation energy: −0.098 eV per atom, from fcc Cu (space group Fm-3m) and hcp Zn (space group P6_3/mmc).", "Magnetism: no moments. No lower state came from starting with parallel spins.", "Band gap (OFR2): none, so it is a metal. The density of states at the Fermi level, averaged over about 0.1 eV, is 0.24 per eV per atom."]}, "run_times": {"this_calculation": ["VASP, OFR2 single point, 3 runs (2 atoms, light settings): from 21 s (1,458 k-points) to 29 s (1,458 k-points, spin-polarised) on 4 vCPUs (AMD EPYC), summing to 76 s.", "The learned potential PET-OMat, finite-difference Hessian to precondition DFT's relaxation, 2 runs (2 atoms): 8 to 10 s each on 4 vCPUs.", "VASP, OFR2 relaxation, 2 runs (2 atoms, 3 steps): 68 s (2,048 k-points) and 85 s (4,394 k-points) on 4 vCPUs (AMD EPYC).", "VASP, OFR2 single point with band energies (2 atoms, 2,048 k-points, bands at 176 k-points): 55 s on 4 vCPUs (AMD EPYC).", "Together these used 20 vCPU-minutes."]}}